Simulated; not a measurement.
{"formula": "Na2ZnP2O7", "space_group": "P4_2/mnm", "property": "band gap", "method": {"name": "HSE06, without phonons or spin–orbit coupling, but for the values that name the coupling", "program": "dft"}, "notes": ["The remaining notes are on the crystal's structure and ground state.", "A real form can lie above another if it is made at high pressure or temperature. DFT can also misrank two forms, as r²SCAN puts rutile above anatase, and hcp Co above bcc."], "caution": "The crystal's structure or ground state is in some doubt; see the notes after the results.", "structure": {"cell": {"a": 7.717, "c": 10.242}, "sites": [["Na", "4f", 0.1442, 0.1442, 0], ["Na", "4g", 0.3066, 0.6934, 0], ["Zn", "4d", 0, 0.5, 0.25], ["P", "8j", 0.3612, 0.3612, 0.2096], ["O", "4e", 0, 0, 0.3476], ["O", "8j", 0.3633, 0.3633, 0.3561], ["O", "16k", 0.0808, 0.692, 0.3547]], "relaxed_in": "r²SCAN", "starting_structure": "a calculated one from the Materials Project"}, "values": {"band_gap_eV": 6.11, "gap_type": "direct", "valence_top_at": "Γ", "conduction_bottom_at": "Γ", "least_direct_gap_eV": 6.11, "band_gap_with_spin_orbit_eV": 6.1}, "ground_state": {"method": "r²SCAN", "program": "dft", "energy_above_hull_meV_per_atom": 9, "band_gap_eV": 4.86, "magnetic_order": "none"}, "notes_on_the_results": {"notes": ["The gap with spin–orbit coupling is HSE06's, less the 0.01 eV that the coupling takes from the gap in r²SCAN on this structure.", "The remaining notes are on the crystal's structure and ground state.", "The crystal lies 9 meV per atom above another structure of this formula, one from the Materials Project in space group P2_1/c."], "on_the_method": {"known_error": "In our tests on 19 crystals other than halides to which it gave over 6 eV, HSE06 missed the measured gap, mostly an edge of absorption, by 0.65 eV on average, and was usually too narrow."}}, "run_times": {"this_property": ["HSE06 single point with band energies (48 atoms, 8 k-points, bands at 3 k-points): 25 s on 16 vCPUs (AMD EPYC).", "r²SCAN+SOC single point with band energies (48 atoms, 3×3×3 k-mesh, with a search for the band edges over many further k-points): 40 s on 16 vCPUs (AMD EPYC).", "Together these used 17 vCPU-minutes.", "Of these, the runs added for a study of the band edges with spin–orbit coupling (methods run: r²SCAN+SOC) used 11 vCPU-minutes.", "A calculation may also rest on runs that weren't added for it."]}}